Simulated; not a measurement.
{"formula": "CaCu2O4", "space_group": "I4_1/a", "property": "surface energy and band edges", "of": {"face": "(1 1 0)", "terminations": ["O, with 2 Cu at 0.67 Å beneath it as cut", "O, with Ca at 0.53 Å beneath it as cut"]}, "method": {"name": "r²SCAN on a slab", "program": "dft"}, "notes": ["The cut isn't flat, but goes round some atoms.", "The cut breaks 15.8 Ca–O (2.42 to 2.46 Å) and 5.3 Cu–O (1.83 Å) bonds per nm², for the two new faces together.", "The slab's two sides differ, so its energy and stress are their means, and any pair of numbers is in the order of the terminations.", "The slab is bare and stoichiometric. A learned potential (PET-OMat) chose its cut.", "The remaining notes are on the crystal's structure and ground state.", "In our tests on oxides and fluorides of Cu or Ag that is beyond divalent, the gap in r²SCAN was typically 45 to 65% narrower than HSE06's, which may itself be too wide."], "caution": "Some of these results are doubtful; see the notes after them.", "structure": {"origin_choice": 2, "cell": {"a": 5.706, "c": 9.391}, "sites": [["Ca", "4a", 0, 0.25, 0.125], ["Cu", "8d", 0, 0, 0.5], ["O", "16f", 0.1423, 0.0246, 0.3257]], "relaxed_in": "r²SCAN", "starting_structure": "a calculated one from the Materials Project", "slab": {"atoms": 70, "thickness_A": 20.2, "surface_cell": {"a": 6.19, "b": 6.19, "gamma": 98.7}}}, "values": {"mean_surface_energy_J_per_m2": null, "ionisation_energy_eV": null, "electron_affinity_eV": null}, "ground_state": {"method": "r²SCAN", "program": "dft", "energy_above_hull_meV_per_atom": 0, "magnetic_order": "none"}, "notes_on_the_results": {"notes": ["As cut, the slab has an electric field inside, from a polar cut or from charge that passes between its sides, and it wasn't relaxed. Another termination of this face needn't have one. Such a field tilts a slab's levels, and makes its energy depend on its thickness. So its figures are unreliable, and none is given as a value.", "The remaining notes are on the crystal's structure and ground state.", "Learned potentials relaxed some other structures of this formula and put them higher, and DFT didn't calculate them, so one may still be lower."], "on_the_method": {"known_error": "None applies, since it gives no value."}}, "run_times": {"this_property": ["The learned potential PET-OMat, first guess at the structure, which DFT may not use (14 atoms): 9 s on 4 vCPUs (AMD EPYC).", "The learned potential PET-OMat, screening and relaxations of candidate slabs, 3 runs (at most 128 atoms): from 2.2 min (1 face) to 7.4 min (12 faces) on 16 vCPUs (AMD EPYC), summing to 12 min.", "r²SCAN single point, 30 runs: from 17 s (14 atoms, 210 k-points) to 14 min (140 atoms, 54 k-points, cell with vacuum) on 16 vCPUs, summing to 2.0 h.", "r²SCAN single point (70 atoms, 54 k-points, cell with vacuum): 9 s on one H100 GPU.", "r²SCAN single point, 4 runs: from 19 s (14 atoms, 225 k-points) to 2.9 min (14 atoms, 1,260 k-points) on 4 vCPUs, summing to 4.1 min.", "r²SCAN relaxation in a fixed cell, 10 runs (cell with vacuum): from 64 s (84 atoms, 9 k-points, 7 steps) to 9.9 min (70 atoms, 24 k-points, 7 steps) on 16 vCPUs (AMD EPYC), summing to 43 min.", "HSE06 single point with band energies (14 atoms, 5×5×5 k-mesh, bands at 2 k-points): 44 s on 16 vCPUs (AMD EPYC).", "r²SCAN single point with band energies (14 atoms, 5×5×5 k-mesh, bands at 1 k-point): 9 s on 4 vCPUs (AMD EPYC).", "r²SCAN single point with band energies, 3 runs (140 atoms, cell with vacuum): from 3.6 min (15 k-points, bands at 17 k-points) to 15 min (45 k-points, bands at 17 k-points) on 16 vCPUs (AMD EPYC), summing to 25 min.", "HSE06 single point, unfinished (70 atoms, 8 k-points, cell with vacuum): 5.0 h on 16 vCPUs (AMD EPYC).", "HSE06 single point, 3 runs (84 atoms, cell with vacuum): from 24 min (4 k-points) to 1.7 h (8 k-points) on 32 vCPUs (AMD EPYC), summing to 2.8 h.", "Together these used 225 vCPU-hours and 9 s of an H100.", "These runs were for 8 cuts of its faces together."]}}